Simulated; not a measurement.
{"formula": "CaFeCoAs2", "space_group": "I-4m2", "property": "electric field gradients and quadrupole couplings", "method": {"name": "r²SCAN", "program": "dft", "known_error": "In our tests on 74 crystals, none a known magnet or with a U, 83 quadrupole couplings lay typically 10% from the measured ones, but small ones can be far off, and in four salts with nearly degenerate d orbitals Fe's Mössbauer splittings were mostly 1.6 to 3 times too large."}, "notes": ["The gradients are for atoms at rest. Vzz is the tensor's principal value of largest size. A coupling is the size of eQVzz/h, for the isotope's tabulated quadrupole moment Q (Stone, IAEA, INDC(NDS)-0833, 2021).", "The gradients are those of the magnetic state, whose order, uneven filling of the orbitals or slight distortion can give a site a gradient or an asymmetry that the structure's symmetry forbids. Where it makes a site's atoms differ, the largest is given. An NQR line leaves out the hyperfine field of that order, which would split it.", "The remaining notes are on the crystal's structure and ground state.", "r²SCAN puts the magnetic metals Cr, Fe and Co too low in energy beside many of their compounds, so one that has been made can seem unstable, most of all where that element is among its competing phases.", "r²SCAN can give a metal moments that are too large, or that the real one lacks, and can choose the wrong order."], "caution": "Some of these results are doubtful; see the notes after them.", "structure": {"cell": {"a": 3.948, "c": 11.302}, "sites": [["Ca", "2a", 0, 0, 0], ["Fe", "2c", 0, 0.5, 0.25], ["Co", "2d", 0, 0.5, 0.75], ["As", "4e", 0, 0, 0.3643]], "relaxed_in": "r²SCAN", "starting_structure": "a calculated one from the Alexandria database"}, "values": {"sites": {"Ca": {"Vzz_1e21_V_per_m2": -0.63, "asymmetry": 0.18, "isotope": "43Ca", "quadrupole_coupling_size_MHz": 0.618, "highest_NQR_line_MHz": 0.132}, "Fe": {"Vzz_1e21_V_per_m2": -2.81, "asymmetry": 0.93}, "Co": {"Vzz_1e21_V_per_m2": -4.4, "asymmetry": 0.68, "isotope": "59Co", "quadrupole_coupling_size_MHz": 44.7, "highest_NQR_line_MHz": 9.11}, "As": {"Vzz_1e21_V_per_m2": 6.42, "asymmetry": 0.59, "Vzz_axis": "along c", "isotope": "75As", "quadrupole_coupling_size_MHz": 48.3, "highest_NQR_line_MHz": 25.5}}}, "ground_state": {"method": "r²SCAN", "program": "dft", "energy_above_hull_meV_per_atom": 98, "magnetic_order": "antiferromagnetic"}, "notes_on_the_results": {"notes": ["By Löwdin's projections, As's p orbital along the axis of Vzz holds 1.26 electrons, and the two across it 1.37 each on average. These counts move charge from anions to cations, so they compare only between sites with like neighbours, and to about 0.03 electron. In our tests an imbalance of under 0.2 electron followed the gradient poorly.", "At Ca, Fe and Co, a coarser mesh of k-points may change the gradient by up to a quarter, or by 0.04 × 10²¹ V/m² where it is small.", "Where the asymmetry is near 1, Vzz's sign and axis say little."]}, "run_times": {"this_property": ["r²SCAN single point with electric field gradients, 2 runs (10 atoms, spin-polarised): 2.3 min (1,152 k-points) and 3.6 min (2,304 k-points) on 16 vCPUs (AMD EPYC).", "r²SCAN single point (10 atoms, 560 k-points, spin-polarised): 84 s on 16 vCPUs (AMD EPYC).", "Together these used 2.0 vCPU-hours."]}}